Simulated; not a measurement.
{"formula": "VPd9Ag2", "space_group": "P4/mmm", "property": "magnetocrystalline anisotropy and orbital moments", "method": {"name": "r²SCAN with spin–orbit coupling, in the projected form, by second variation, summed by tetrahedra", "program": "dft", "known_error": "On 20 ferromagnetic metals in our tests, given their measured structures and orders, it had the measured easy direction for 16 and the anisotropy constant within a factor of two for 10, but another order can reverse its sign. r²SCAN has no unique form for spins that can tilt. On 60 random magnets with small cells, in the DFT code but with smearing, older PAW data and coarser k-meshes, the spin–orbit part in its multicollinear form, which we trust less, differed from the projected form's by a median of 21%, and had the other sign for 6. In the projected form, second variation came within 10% of self-consistent runs for 56 of the 58 of those that had both."}, "notes": ["In the calculated order, spins are opposed in all of the V–V pairs at 3.92 Å and in none at 5.55 Å. The real crystal's pattern can be another.", "The anisotropy is for 0 K, and includes the dipolar energy. We haven't tested the orbital moments against measurements.", "The remaining notes are on the crystal's structure and ground state.", "r²SCAN can give a metal moments that are too large, or that the real one lacks, and can choose the wrong order."], "values": {"anisotropy_constant_MJ_per_m3": 0.11, "anisotropy_energy_meV_per_magnetic_atom": 0.12, "easy_axis": "c", "direction_is_clear_of_the_k_point_error": false, "orbital_moments_μB": {"spins along c": {"V": 0.014}, "spins along a": {"V": 0.023}}}, "structure": {"cell": {"a": 3.922, "c": 11.814}, "sites": [["V", "1a", 0, 0, 0], ["Pd", "1c", 0.5, 0.5, 0], ["Pd", "2e", 0, 0.5, 0.5], ["Pd", "2h", 0.5, 0.5, 0.3282], ["Pd", "4i", 0, 0.5, 0.1577], ["Ag", "2g", 0, 0, 0.3313]], "relaxed_in": "r²SCAN", "starting_structure": "a calculated one from the Alexandria database"}, "ground_state": {"method": "r²SCAN", "program": "dft", "energy_above_hull_meV_per_atom": 26, "magnetic_order": "antiferromagnetic"}, "notes_on_the_results": {"notes": ["Spin–orbit coupling is added to the collinear state by second variation. In r²SCAN the spin moments within atomic spheres are V ±1.59 μB.", "The easy axis comes out as c. Spins at right angles to it, along a, cost 0.121 meV per magnetic atom more, so K = 0.107 MJ/m³, to within about 0.086 from the k-points and how they are summed. K is too near its error, so which direction is easier isn't settled.", "In meV per magnetic atom, the energy along a less that along c is made of +0.056 from spin–orbit coupling in second variation with smearing, +0.060 from removing the smearing and +0.005 from the dipolar fields between the atoms (without a sample's shape). Half the change in each element's spin–orbit energy is V +0.048, Pd +0.030, Ag −0.015. That splits what two elements cause together equally between them, and would add up to the first part if second order were exact. The shares leave out what removing the smearing adds, so they are at best a rough guide to which element causes the anisotropy.", "Orbital moments are means over a site's atoms, projected on orthogonalised (Löwdin) atomic orbitals, in second variation, and positive where parallel to the atom's spin.", "The dipolar part is summed over the spin density of the run without spin–orbit coupling. It leaves out each atom's field on itself, taking an atom to be all the points that lie nearest to it.", "In its projected form, r²SCAN sees the spin density only along the direction that is being tested, so a tilt of the spins away from that direction has no exchange field.", "The finest k-mesh has 1,024 points. The directions' energies are summed on it by tetrahedra, which have no smearing but converge more slowly with the k-mesh. The density, the spin and orbital moments and the elements' shares have a Gaussian smearing of 0.1 eV. The PAW data and the cutoff, of 462 eV, are the defaults of the DFT code."]}, "run_times": {"this_property": ["r²SCAN single point (24 atoms, 128 k-points, spin-polarised): 57 s on 8 vCPUs (Intel Xeon).", "NumPy and SciPy, dipolar sum over the spin density: 15 s on 8 vCPUs (Intel Xeon).", "r²SCAN single point with force-theorem magnetic anisotropy, continued from the converged state, 2 runs (24 atoms, 128 k-points, spin-polarised): 2.1 min and 7.9 min (1,024-point k-mesh for the non-self-consistent bands) on 8 vCPUs (Intel Xeon).", "Together these used 90 vCPU-minutes."]}}